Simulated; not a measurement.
{"property": "capture of carriers at a defect's level", "host": "diamond", "formula": "C", "space_group": "Fd-3m", "defect": "Be on a site of C next to a vacancy of C", "symbol": "Be_C–v_C", "level": "(0/-1)", "series": ["Capture at the levels of Be_C–v_C in diamond", "Capture at the (0/-1) level of Be_C in diamond, alone and with a neighbouring defect", "Capture at the (0/-1) level of v_C in diamond, alone and with a neighbouring defect"], "method": "Every value is calculated by DFT, and not measured, in our plane-wave PAW DFT code. Each is under its method's name: the screened hybrid HSE06; DD-r²SCAN, which is r²SCAN with a share of 1/ε∞ = 0.173 of unscreened exact exchange; the middle-range hybrid HISS; or plain r²SCAN, whose gap is too narrow. The cell has 216 sites, on r²SCAN's lattice, with a shifted 2×2×2 k-mesh and smooth cutoffs centred on 390 eV (HSE06, DD-r²SCAN, HISS and r²SCAN). Each charge's start came from a search of many sites, shapes and spins in r²SCAN and HSE06, on an earlier build. HSE06 relaxed those starts. To find two states that a downhill path joins, one charge's structure is then given the other charge and relaxed. Each method relaxed both states at those spins, and followed each along the line through the minima, with closed shells kept unpolarised. Lower electronic states were searched for at both minima's structures, and not at the other points. The points take a looser SCF tolerance than the default, which moved a test's energy by under 0.2 meV. Where the carrier leaves its orbital on the defect, the difference of the two curves is extended as a straight line. Levels have Kumagai and Oba's correction (Phys. Rev. B 89, 195205), and count from that method's own band edges. Cross-sections follow Alkauskas, Yan and Van de Walle (Phys. Rev. B 90, 075202), on each method's anharmonic curves. All take HSE06's electron–phonon coupling with the bands within 26 meV of the edge, uncorrected for the cell's charge, and a point charge's Sommerfeld factor at HSE06's harmonic mean mass. That analysis is by our own code. There is no spin–orbit coupling, dispersion term, vibrational entropy or narrowing of the gap by vibrations.", "lab_check": {"result": "This kind missed most of the marks that were set before it was compared with measurements. Only its levels passed. The figures are HSE06's, mostly for Si, Ge and GaN, and no gate oxide or silicon nitride was checked.", "levels": "Passed in HSE06 and DD-r²SCAN, and missed in the other two. 55 of 57 were found, and missed by 0.13 eV on average (10% of the gap), and by up to 0.67. DD-r²SCAN's missed by 0.13, HISS's by 0.18 and r²SCAN's by 0.28. Differences within a host missed by 0.14 eV, which is 90% of their mean size, though those over 0.2 eV had the right sign in 93% of pairs. The only three in oxides (Ga₂O₃ and ZnO) were all about 0.4 eV too shallow (34 to 71% of their depth). HSE06's gaps of GaN and AlN are 8% too narrow, and the other hybrids' 5 to 16% too wide. Oxides' gaps may be further off.", "relaxation_energies": "Missed. 20 were too large by 0.17 eV on average (53% of the measured mean), as an offset and not a factor, and the other hybrids' were larger still. In GaN about 0.07 eV of that comes from how the measured ones are defined. Changes within a host were good to 28%, and those over 0.1 eV had the right sign in 96% of pairs. Ten phonon energies were 37% too low, largely as they leave out the ions beyond the cell.", "light": "Missed. All 16 energies were too low, by 0.45 eV on average (17%; DD-r²SCAN's missed by 12% and HISS's by 11%) and by up to 1.3 in ZnO, though changes over 0.2 eV within a host all had the right sign. Ten widths in GaN were within 11% on average, but their order was unreliable.", "cross_sections": "Missed badly. 30 of 44 got a value. The 16 that release under three times their relaxation energy were off by a median factor of 10, and by up to 10⁵. The other 14 were off by a median factor of about 6,000, and by up to 10¹⁰ or more, nearly all too low, as were all 7 at attractive centres.", "barriers": "Missed. The cross-sections' own had a value for only 11, which missed by 0.02 eV on average, or as much as their size. Of the 16 classical barriers on the curves, 8 were under 0.1 eV, and the rest were 0.12 to 2.3 eV. So a high barrier or a small cross-section here doesn't show that the real capture is slow."}, "known_error": "A random sample, of 69 levels of 25 defects, was repeated in HSE06 in a cell about twice as large, at one k-point. In gaps over 2 eV the levels moved by 0.3% of the gap on average, the relaxation energies by 1.5% of their mean and the barriers by 5% of theirs. In narrower gaps those were 1.3%, 7% and 27%, the last mostly in a few cases. Cross-sections typically moved under twofold, but at worst by over 10⁵ (in Ge). By the later, fuller set of those repeats, about one in nine distances between the minima, and one in seven Huang–Rhys factors, moved by 10% or more. Searching 26 crossings in all coordinates changed their barriers by about 20% of their mean, and lowered 5 by over 0.1 eV. In a small cell, VASP's HSE06 repeated 172 sums of the two relaxation energies to 0.3% of their mean in the wider gaps, and to 0.5% in the narrower. In one more it ended in another electronic state, and was 55% higher. A barrier that rests on an extended curve is rough. Searching 61 defects again, with three times the random moves, found a lower state at 7 of their 183 stable charges (4%).", "definitions": "Q is the mass-weighted distance along the straight line from the higher charge's minimum (x = 0) to the lower's (x = 1). A charge's relaxation energy is its energy at the other's structure above its own minimum. Its phonon energy is from the cell's curvature along Q about that minimum, and its Huang–Rhys factor counts the phonons in its relaxation. A barrier on the curves is the least classical energy at which the two states meet, with the carrier at its band's edge. Tunnelling or a crossing off the line can make a real activation energy far lower, and a repulsive centre's field adds to it. Marcus's is (released − λ)²/4λ, for the mean relaxation energy λ, where the two are within twofold. A capture is inverted if it releases more than the final charge's relaxation energy. Light's energies are vertical ones, between the level and that band's edge. They're given where they lie in the gap and both charges keep the carrier on the defect, and don't show that it glows. A width is at half height, for a Gaussian. It takes one vibration along the line for all those in the cell, and so is narrower than they would give wherever soft and stiff ones both take part. A cross-section is for direct capture by many phonons alone, into one final structure, and is the coefficient over √(3kT/m), with the density-of-states mass. It leaves out capture through excited or hydrogen-like states, other vibrations, Auger capture and light, so a real one can be far larger. The carrier is taken to be in its band, though many oxides trap holes by themselves. A host's atom between the sites, with an empty site beside it, has sometimes just swung aside by about 1 Å, with its bonds whole. A small v is a vacancy.", "notes_with_values_in_HSE06_unless_they_name_another_method": ["Some of these results are doubtful; see the notes after them."], "band_gap_eV": {"HSE06": 5.29, "DD-r²SCAN": 5.59, "HISS": 6.02, "r²SCAN": 4.36}, "level_above_valence_band_eV": {"HSE06": 1.97, "DD-r²SCAN": 2.05, "HISS": 2.18, "r²SCAN": 1.6}, "distance_between_the_minima_u½Å": {"HSE06": 1.09, "DD-r²SCAN": 1.05, "HISS": 1.0, "r²SCAN": 0.94}, "longest_move_of_an_atom_Å": {"HSE06": 0.34, "DD-r²SCAN": 0.33, "HISS": 0.31, "r²SCAN": 0.29}, "states": [{"charge": 0, "net_spin_μB": 0, "structure_in_HSE06": "One Be lies about midway between a 4-fold site of C and a 4-fold site of C, both empty, with 6 C at 1.98 Å.", "relaxation_energy_eV": {"HSE06": 0.24, "DD-r²SCAN": 0.3, "HISS": 0.37, "r²SCAN": 0.16}, "phonon_energy_meV": {"HSE06": 44, "DD-r²SCAN": 50, "HISS": 58, "r²SCAN": 39}, "Huang_Rhys_factor": {"HSE06": 5.3, "DD-r²SCAN": 6.0, "HISS": 6.4, "r²SCAN": 4.2}}, {"charge": -1, "net_spin_μB": 1, "structure_in_HSE06": "One Be lies 0.44 Å from a 4-fold site of C, with 5 C at 1.74 to 2.18 Å. A 4-fold site of C is empty, 1.11 Å from the Be.", "relaxation_energy_eV": {"HSE06": 0.18, "DD-r²SCAN": 0.24, "HISS": 0.36, "r²SCAN": 0.07}, "phonon_energy_meV": {"HSE06": 51, "DD-r²SCAN": 59, "HISS": 71, "r²SCAN": 45}, "Huang_Rhys_factor": {"HSE06": 3.5, "DD-r²SCAN": 4.2, "HISS": 5.1, "r²SCAN": 1.5}}], "electron_capture": {"reaction": "Be_C–v_C(0) + e⁻ → Be_C–v_C(-1)", "centre": "neutral", "energy_released_eV": {"HSE06": 3.32, "DD-r²SCAN": 3.54, "HISS": 3.84, "r²SCAN": 2.75}, "barrier_on_the_curves_eV": {"HSE06": "not found, as the level stops moving", "DD-r²SCAN": "not found, as the level stops moving", "HISS": "not found, as the level stops moving", "r²SCAN": "not found, as the level stops moving"}, "Marcus's_barrier_eV": {"HSE06": "over 2.5", "DD-r²SCAN": "over 2.5", "HISS": "over 2.5"}, "emitted_light_eV": {"HSE06": 3.15, "DD-r²SCAN": 3.29, "HISS": 3.48, "r²SCAN": 2.68}, "absorbed_light_that_frees_the_carrier_eV": {"HSE06": 3.56, "DD-r²SCAN": 3.84, "HISS": 4.21, "r²SCAN": 2.92}, "no_cross_section": "The curves give none."}, "hole_capture": {"reaction": "Be_C–v_C(-1) + h⁺ → Be_C–v_C(0)", "centre": "attractive", "energy_released_eV": {"HSE06": 1.97, "DD-r²SCAN": 2.05, "HISS": 2.18, "r²SCAN": 1.6}, "barrier_rests_on_an_extended_curve_in": "DD-r²SCAN", "barrier_on_the_curves_eV": {"HSE06": "not found, as the level stops moving", "DD-r²SCAN": "over 2.5", "HISS": "not found, as the level stops moving", "r²SCAN": "not found, as the level stops moving"}, "Marcus's_barrier_eV": {"HSE06": "over 2.5", "DD-r²SCAN": "over 2.5", "HISS": 2.26}, "emitted_light_eV": {"HSE06": 1.74, "DD-r²SCAN": 1.75, "HISS": 1.81, "r²SCAN": 1.44}, "its_width_at_0_K_eV": {"HSE06": 0.18, "DD-r²SCAN": 0.23, "HISS": 0.24, "r²SCAN": 0.19}, "absorbed_light_that_frees_the_carrier_eV": {"HSE06": 2.15, "DD-r²SCAN": 2.29, "HISS": 2.54, "r²SCAN": 1.67}, "doubts_on_the_cross_section": "An attractive centre often captures much faster through its hydrogen-like states.", "direct_multiphonon_cross_section_at_300_K_cm²": {"DD-r²SCAN": "under 1e-24"}, "in_HSE06": {"coupling_eV_per_u½Å": 0.09, "coupling_taken_at": "Be_C–v_C(-1)", "Sommerfeld_factor_at_300_K": 16.0}}, "agreement_between_methods": {"the_level_lies": {"in the gap's lower half": "HSE06, DD-r²SCAN, HISS and r²SCAN"}, "the_electron's_capture_is": {"inverted": "HSE06, DD-r²SCAN, HISS and r²SCAN"}, "the_hole's_capture_is": {"inverted": "HSE06, DD-r²SCAN, HISS and r²SCAN"}, "range_of_λ_among_the_hybrids_as_percent_of_its_mean": 56}, "atoms_in_HSE06": {"orbital_that_takes_the_carrier": "By Löwdin's projections at x = 0.5 and one k-point, which can make like atoms differ, it has 30% on C2 (mostly p), 18% on C5 (mostly p), 8% on C1 (mostly p) and 7% on C3 (mostly p), and 4% on the half of the atoms that is furthest from the defect.", "bonds_and_near_distances_that_change_most_Å_from_0_to_-1": ["C5–Be1 1.984 → 2.310", "C2–Be1 1.983 → 1.735", "Be1–C4 1.984 → 2.181", "C6–Be1 1.984 → 2.180", "C1–Be1 1.983 → 1.806", "C3–Be1 1.984 → 1.806"], "columns": "atom | place at x = 0, in Å from the defect's middle | move to x = 1, in Å | moments at x = 0 and 1, in μB", "nearest_atoms": ["Be1 | 0.00 0.00 0.00 | 0.14 0.22 -0.22 | 0.00 0.01", "C1 | 1.35 -0.52 -1.35 | 0.00 0.00 0.02 | 0.21 -0.07", "C2 | -0.52 1.35 -1.35 | -0.01 0.00 0.00 | 0.21 0.04", "C3 | 1.35 1.35 0.52 | 0.00 -0.02 0.00 | 0.21 -0.07", "C4 | -1.35 0.52 1.35 | -0.01 -0.01 -0.02 | -0.21 0.16", "C5 | 0.52 -1.35 1.35 | 0.02 -0.04 0.04 | -0.21 0.43", "C6 | -1.35 -1.35 -0.52 | -0.01 0.02 0.01 | -0.21 0.16", "C7 | -1.35 2.23 -0.44 | -0.01 0.01 -0.02 | 0.02 0.00"]}, "curves_in_HSE06": {"columns": "x | Q in u½Å | the cell's energy in eV above its own minimum, of Be_C–v_C(0) | of Be_C–v_C(-1). Brackets mark a point that the curve leaves out, as one charge's electrons are changing their state there or before it, and a dash one that wasn't obtained.", "points": ["-2.35 | -2.55 | 2.636 | (2.463)", "-1.94 | -2.11 | 1.512 | (1.342)", "-1.45 | -1.57 | 0.680 | (0.558)", "-0.72 | -0.78 | 0.148 | (0.174)", "0.00 | 0.00 | 0.000 | (0.175)", "0.25 | 0.27 | 0.017 | (0.129)", "0.50 | 0.54 | 0.066 | 0.069", "0.75 | 0.81 | 0.142 | 0.020", "1.00 | 1.09 | 0.237 | 0.000", "1.69 | 1.83 | 0.681 | 0.223", "2.09 | 2.26 | 1.152 | 0.627", "2.56 | 2.78 | 1.954 | 1.396", "3.09 | 3.35 | 3.112 | 2.557"]}, "host_crystal": {"primitive_cell_Å": ["0.0000 1.7799 -1.7799", "-1.7799 -1.7799 0.0000", "0.0000 1.7799 1.7799"], "supercell_matrix": [[-3, 0, 3], [-3, 0, -3], [-3, -6, -3]], "nearest_image_Å": 10.7, "means_over_directions_in_r²SCAN": {"optical_permittivity": 5.78, "static_permittivity": 5.78}, "masses_of_one_band_and_valley_in_HSE06": {"electron": {"density_of_states": 0.48, "harmonic_mean": 0.37}, "hole": {"density_of_states": 0.61, "harmonic_mean": 0.33}}}, "notes_on_the_results": {"notes_with_values_in_HSE06_unless_they_name_another_method": ["In HSE06, DD-r²SCAN, HISS and r²SCAN the level stops moving along the line before it reaches the conduction band. An excited state, which an extended curve may follow, or other motions could still take it there, so this doesn't show that electrons are captured slowly.", "In HSE06, HISS and r²SCAN the level stops moving along the line before it reaches the valence band. An excited state, which an extended curve may follow, or other motions could still take it there, so this doesn't show that holes are captured slowly.", "In HSE06 and HISS the carrier moves to other atoms on the way to the valence band, and the curves follow it. Its first orbital might still reach the band.", "In HSE06 and DD-r²SCAN the carrier changes its orbital on the defect between the minima. The curves keep to one orbital, so barriers beyond that change are less sure.", "In DD-r²SCAN the carrier moves to other atoms on the way to the valence band, and the curves follow it. Its first orbital might give a lower barrier.", "In HISS the curves leave out one or more points at or between the minima, from where the energy or slope breaks from their trend, so barriers beyond that are less sure."]}, "run_times": ["HSE06 relaxation and search for lower electronic states in our DFT code, 3 runs (215 atoms): 28 to 55 s each on one H100.", "HSE06 in our DFT code: both charges' relaxations, the points of both curves, and the searches for lower electronic states (215 atoms): 468 s on one H100.", "HSE06 relaxation of the perfect supercell, and band edges in the primitive cell, in our DFT code (216 atoms): 9 s on one H200.", "HSE06 electron–phonon couplings with the band edges in our DFT code (215 atoms): 151 s on one H100.", "DD-r²SCAN in our DFT code: both charges' relaxations, the points of both curves, and the searches for lower electronic states (215 atoms): 373 s on one H100.", "DD-r²SCAN relaxation of the perfect supercell, and band edges in the primitive cell, in our DFT code (216 atoms): 15 s on one H200.", "HISS in our DFT code: both charges' relaxations, the points of both curves, and the searches for lower electronic states (215 atoms): 350 s on one H100.", "HISS relaxation of the perfect supercell, and band edges in the primitive cell, in our DFT code (216 atoms): 27 s on one H200.", "r²SCAN in our DFT code: both charges' relaxations, the points of both curves, and the searches for lower electronic states (215 atoms): 2,000 s on 32 vCPUs (Intel Xeon 6975P-C).", "r²SCAN relaxation of the perfect supercell, and band edges in the primitive cell, in our DFT code (216 atoms): 27 s on 32 vCPUs (Intel Xeon)."]}